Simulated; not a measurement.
{"formula": "C12H8CdN2O3S2", "space_group": "P-1", "property": "orbital make-up of the electronic states", "method": {"name": "r²SCAN+rVV10, with Löwdin's projections of the states", "program": "our DFT code", "known_error": "In our tests on 61 crystals, our DFT code and VASP agreed within 0.05 eV on a centre and 1 point on a share nine times in ten, but another choice of orbitals often changes a share by 10 to 60% of itself, and typically moves a centre by 0.1 eV, or by 0.3 for an early metal's d and 0.7 for a metal's p."}, "notes": ["Our DFT code projects the states on free atoms' orbitals, made orthogonal by Löwdin's method, and our own script averages over energy, so counts and shares are approximate.", "A shell's centre is the mean energy of the middle 80% of its filled states, over all its element's atoms, and its marks are the means around their 10% and 90% points. Its count includes its share of the bonds, so a formally empty shell has one too.", "In our tests against measurement (in arXiv:1505.05245 and arXiv:2007.11150), r²SCAN put the d states of Zn and Cd 1.6 to 3.2 eV too high.", "Energies are from the valence-band top, and states are counted down to −12 eV, or −17 for Cd 4d. A shell may have gaps between its marks, so its centre is a mean and needn't be a level. Weight in a distant band can pull a mark far out, and the centre too.", "The shares of the highest filled and the lowest empty state are means over any states that are degenerate with them. Those within 0.3 eV can differ, since a flatter band nearby can outweigh that state.", "The rest of the states lies in shells that aren't named, such as most elements' outer s, or in no orbital, as between the atoms. Most metals' empty p shells aren't projected on, so their neighbours' counts and shares take in part of that weight.", "The remaining notes are on the crystal's structure and ground state.", "The gap in r²SCAN+rVV10 is typically 20 to 30% too narrow, by our tests."], "caution": "Some of these results are doubtful; see the notes after them.", "values": {"filled_shells": {"N 2p": {"electrons_per_atom": 3.6, "centre_eV": -4.52, "lower_mark_eV": -9.9, "upper_mark_eV": -1.2}, "H 1s": {"electrons_per_atom": 0.7, "centre_eV": -6.08, "lower_mark_eV": -10.3, "upper_mark_eV": -3.4}, "Cd 4d": {"electrons_per_atom": 10.0, "centre_eV": -6.81, "lower_mark_eV": -7.5, "upper_mark_eV": -5.3}, "C 2p": {"electrons_per_atom": 2.8, "centre_eV": -5.21, "lower_mark_eV": -10.1, "upper_mark_eV": -1.4}, "O 2p": {"electrons_per_atom": 4.9, "centre_eV": -3.48, "lower_mark_eV": -7.4, "upper_mark_eV": -1.0}, "S 3p": {"electrons_per_atom": 3.0, "centre_eV": -2.3, "lower_mark_eV": -6.8, "upper_mark_eV": -0.1}}, "shares_within_0.3_eV_of_the_valence_band_top_percent": {"S 3p": 65, "C 2p": 18, "O 2p": 13, "N 2p": 3, "Cd 4d": 1, "the rest": 1}, "shares_within_0.3_eV_of_the_conduction_band_bottom_percent": {"C 2p": 75, "N 2p": 20, "the rest": 4}, "shares_of_the_highest_filled_state_percent": {"S 3p": 72, "O 2p": 15, "C 2p": 9, "N 2p": 2, "Cd 4d": 1, "the rest": 1}, "shares_of_the_lowest_empty_state_percent": {"C 2p": 67, "N 2p": 26, "the rest": 5}}, "structure": {"cell": {"a": 6.395, "b": 9.17, "c": 10.5, "alpha": 76.35, "beta": 83.51, "gamma": 83.22}, "sites": [["N", "2i", 0.2252, 0.1801, 0.3911], ["N", "2i", 0.2383, 0.1159, 0.1491], ["H", "2i", 0.1823, 0.3307, 0.5114], ["H", "2i", 0.2013, 0.1357, 0.718], ["H", "2i", 0.2054, 0.1837, 0.9517], ["H", "2i", 0.2472, 0.919, 0.9164], ["H", "2i", 0.2602, 0.8618, 0.7064], ["H", "2i", 0.3105, 0.7059, 0.105], ["H", "2i", 0.3218, 0.6732, 0.5674], ["H", "2i", 0.3472, 0.6158, 0.3469], ["Cd", "2i", 0.1983, 0.3553, 0.1878], ["C", "2i", 0.2072, 0.2122, 0.5085], ["C", "2i", 0.2182, 0.1011, 0.6253], ["C", "2i", 0.2316, 0.0865, 0.0322], ["C", "2i", 0.2512, 0.952, 0.6184], ["C", "2i", 0.2555, 0.9394, 0.013], ["C", "2i", 0.2553, 0.0344, 0.3825], ["C", "2i", 0.2654, 0.0007, 0.2547], ["C", "2i", 0.2713, 0.9145, 0.4947], ["C", "2i", 0.2894, 0.8204, 0.1182], ["C", "2i", 0.2941, 0.8486, 0.2439], ["C", "2i", 0.3061, 0.7627, 0.4798], ["C", "2i", 0.3186, 0.731, 0.3589], ["O", "2i", 0.1755, 0.6678, 0.8937], ["O", "2i", 0.3355, 0.4111, 0.9735], ["O", "2i", 0.4847, 0.5656, 0.7718], ["S", "2i", 0.0912, 0.454, 0.7526], ["S", "2i", 0.2881, 0.5326, 0.8579]], "relaxed_in": "r²SCAN+rVV10", "starting_structure": "a measured one from the Crystallography Open Database"}, "ground_state": {"method": "r²SCAN+rVV10", "program": "our DFT code", "energy_above_hull_meV_per_atom": 218, "magnetic_order": "none"}, "notes_on_the_results": {"notes": ["What a shell has below the lowest energy that is counted, as in the 2s bands of N, O and F, is left out, so its count can be short. That limit may run through a band here, so the marks and centres of H 1s and C 2p may depend on it."]}, "run_times": {"this_property": ["Our DFT code, r²SCAN+rVV10 single point with density of states (56 atoms, 36 k-points, 378-point k-mesh for the density of states): 3.0 min on 16 vCPUs (AMD EPYC)."]}}